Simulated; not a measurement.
{"formula": "Tl2CoBr2F2", "space_group": "C2/m", "property": "electric field gradients and quadrupole couplings", "method": {"name": "r²SCAN+U+rVV10 (U = 2.3 eV on Co)", "program": "dft", "known_error": "In our tests on 74 crystals, none a known magnet or with a U, 83 quadrupole couplings lay typically 10% from the measured ones, but small ones can be far off, and in four salts with nearly degenerate d orbitals Fe's Mössbauer splittings were mostly 1.6 to 3 times too large."}, "notes": ["The gradients are for atoms at rest. Vzz is the tensor's principal value of largest size. A coupling is the size of eQVzz/h, for the isotope's tabulated quadrupole moment Q (Stone, IAEA, INDC(NDS)-0833, 2021).", "Spin–orbit coupling is left out, which can move the gradients at and beside Tl. In our tests it moved some heavy elements' by next to nothing, and Bi's in Bi₂Se₃ by over half.", "We haven't compared a gradient at Tl with measurement, so the known error doesn't cover it.", "The gradients are those of the magnetic state, whose order, uneven filling of the orbitals or slight distortion can give a site a gradient or an asymmetry that the structure's symmetry forbids. Where it makes a site's atoms differ, the largest is given. An NQR line leaves out the hyperfine field of that order, which would split it.", "The remaining notes are on the crystal's structure and ground state.", "In our tests on five chlorides and bromides, the gap in r²SCAN with a U was up to 1.5 eV too narrow. We have tested no fluoride, whose gap may be several eV too narrow.", "r²SCAN+U+rVV10 can choose the wrong magnetic order, or give one to a crystal that really has none."], "caution": "Some of these results are doubtful; see the notes after them.", "values": {"sites": {"Tl": {"Vzz_1e21_V_per_m2": -3.07, "asymmetry": 0.88}, "Co": {"Vzz_1e21_V_per_m2": 8.41, "asymmetry": 0.86, "isotope": "59Co", "quadrupole_coupling_size_MHz": 85.4, "highest_NQR_line_MHz": 16.8}, "Br": {"Vzz_1e21_V_per_m2": -8.39, "asymmetry": 0.36, "Vzz_axis": "at 85° to its shortest bond (to Co)", "isotope": "79Br", "quadrupole_coupling_size_MHz": 62.6, "highest_NQR_line_MHz": 32.0}, "F": {"Vzz_1e21_V_per_m2": 5.48, "asymmetry": 0.3}}}, "structure": {"cell": {"a": 12.507, "b": 3.89, "c": 7.864, "beta": 122.93}, "sites": [["Tl", "4i", 0.1723, 0, 0.7198], ["Co", "2a", 0, 0, 0], ["Br", "4i", 0.4412, 0, 0.7328], ["F", "4i", 0.1745, 0, 0.0603]], "relaxed_in": "r²SCAN+U+rVV10 (U = 2.3 eV on Co)", "starting_structure": "a calculated one from the Alexandria database"}, "ground_state": {"method": "r²SCAN+U+rVV10", "program": "dft", "energy_above_hull_meV_per_atom": 70, "magnetic_order": "antiferromagnetic"}, "notes_on_the_results": {"notes": ["By Löwdin's projections, Br's p orbital along the axis of Vzz holds 1.83 electrons, and the two across it 1.81 each on average. These counts move charge from anions to cations, so they compare only between sites with like neighbours, and to about 0.03 electron. In our tests an imbalance of under 0.2 electron followed the gradient poorly.", "Where the asymmetry is near 1, Vzz's sign and axis say little.", "The remaining notes are on the crystal's structure and ground state.", "The electrons with a U may settle in several states, and this is the lowest that a search found in this cell."]}, "run_times": {"this_property": ["r²SCAN+U+rVV10 single point with electric field gradients (14 atoms, 120 k-points, spin-polarised): 37 s on 16 vCPUs (Intel Xeon).", "r²SCAN+U+rVV10 single point (14 atoms, 120 k-points, spin-polarised): 14 s on 16 vCPUs (AMD EPYC).", "Together these used 14 vCPU-minutes."]}}